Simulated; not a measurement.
{"material": "amorphous SiO₂/largely crystalline HfO₂ with an oxide layer of 75% W and 25% Ce", "family": "dipole layers between amorphous silica and largely crystalline hafnia", "design": {"dopant": "W", "codopant": "Ce", "share": 25}, "added_cations_1e14_per_cm2": {"Ce": 1.81, "W": 5.44}, "method": "Learned potentials made this structure. NEP89 quenched the two films, and PET-MAD relaxed them, and then, with every mass set to 25 u, melted the middle of the stack at 5000 K, held it at 3200 K for 4.5 ps, cooled it to 1400 K in 9 ps and then to 100 K, and relaxed it. r²SCAN at 500 eV (PAW, Γ point, dipole correction) then relaxed it for up to 12 steps, towards 0.12 eV/Å. Atoms tagged 0 stayed where the potentials put them, and those tagged 2 moved as one body. The undoped stacks' and crystalline oxides' values were calculated beforehand in the DFT code, with the same PAW files. A threshold shift is the vacuum step of a blank, which is the same stack with a layer of HfO₂, less this stack's.", "check_against_measurements": "This method missed its check: for six elements, differences between mean shifts were 0.32 V off, where 0.25 was allowed and predicting no change gives 0.44. That supports a large change's direction, and not its size. The other quantities are unchecked. No measured shift was compared for Ce. No measured shift was compared for W.", "limits": "There is no silicon channel, gate metal or fixed charge, and the layer was put at the interface by hand. The potentials have no explicit long-range electrostatics. PET-MAD's energies favour large dipoles more than r²SCAN's do, so it probably exaggerates differences between layers. The slab's free faces can set its gap. The melt's height is fixed by an assumed volume for each oxide, which the added thickness mostly repeats.", "note": "This is one small glass. Its step scatters from glass to glass by 0.6 to 1.2 V, depending on the layer, so only the mean of many is a prediction. A state's shares are as the DFT code divides it among the atoms, and another division would give other shares.", "zero_of_the_shifts": "The blank only adds HfO₂ to HfO₂, which should shift nothing, yet its vacuum step lies 0.26 ± 0.05 V from that of the stack with no layer, for an unknown cause. So the zero of these shifts is unsure by about that much, and those from the blank were mostly more negative than the measured ones.", "threshold_shift_of_all_cells_V": {"mean": -0.38, "standard_error": 0.066, "cells": 123, "mean_from_the_stack_with_no_layer": -0.108}, "r2SCAN": {"vacuum_step_hafnia_less_silica_eV": -1.293, "slab_gap_eV": 0.903, "highest_filled_state_shares": {"Si": 0.0, "O": 0.92, "Hf": 0.04, "W": 0.01, "Ce": 0.03}, "lowest_empty_state_shares": {"Si": 0.0, "O": 0.04, "Hf": 0.0, "W": 0.0, "Ce": 0.96}, "threshold_shift_V": -0.312, "largest_force_left_eV_per_angstrom": 0.443, "dopants": {"Ce": {"effective_coordination_number": 5.15, "oxygen_bond_angstrom": 2.218, "share_of_its_oxygens_on_Si": 0.42, "share_of_its_oxygens_on_Hf": 0.42}, "W": {"effective_coordination_number": 4.57, "oxygen_bond_angstrom": 1.84, "share_of_its_oxygens_on_Si": 0.24, "share_of_its_oxygens_on_Hf": 0.59}}, "Si_O_Si_bridges": 43, "oxygens_on_one_Si": 11, "O_O_bonds": 0}, "structure_from_the_learned_potentials": {"cell_angstrom": [10.5, 10.5, 31.0], "elements": "Si Si O O Si O O Si O Si Si Si O O O O Si Si O O O O Si O O O O O Si O Si O O O O O Si O Si O Si O O O O O O O O O Si O Si Si Si Si O Si O O O O O Si Si O O O O O O Si O Hf O Hf O O O O O O O O O Hf O Hf Hf O O O O O O Hf Hf O Hf Hf O O O O O O Hf Hf O Hf Hf Hf O O Hf O Hf O O Hf O Hf O O Hf Hf O Hf O O O O O O Hf O O O O Hf O Hf O O W O O Ce O O O W O O O O W W Ce O W O O O O O O O O O O W O O", "tags": "011000010001101000101101010110100101011010111000000101110001111011010101222121111121211212211212111121122221112122212222222212112221112211221111111111111111111111111111111111", "positions_angstrom": [[4.136, 7.156, 6.616], [4.215, 9.851, 13.047], [2.605, 2.648, 14.368], [8.192, 3.64, 8.935], [0.783, 10.255, 6.268], [3.46, 0.611, 9.3], [5.888, 6.121, 8.835], [5.725, 6.098, 11.499], [10.328, 5.417, 8.213], [1.398, 2.364, 6.762], [1.23, 7.497, 6.187], [4.889, 7.249, 14.274], [5.243, 3.506, 17.933], [1.045, 3.868, 6.338], [3.25, 2.642, 10.743], [9.166, 0.664, 9.133], [3.33, 0.616, 7.693], [4.938, 7.411, 9.232], [5.493, 6.189, 13.138], [4.761, 0.127, 7.154], [0.09, 1.867, 14.251], [3.523, 0.119, 14.318], [5.347, 4.935, 7.813], [1.786, 1.465, 12.227], [4.253, 4.158, 8.722], [3.964, 8.3, 13.514], [7.31, 9.97, 7.369], [1.273, 6.409, 10.26], [8.623, 7.326, 11.159], [4.71, 5.647, 6.497], [8.96, 3.636, 10.37], [0.608, 2.029, 8.143], [0.932, 1.259, 5.633], [1.197, 0.443, 10.16], [3.703, 7.352, 8.175], [5.006, 4.643, 11.228], [5.804, 9.42, 7.438], [5.81, 2.409, 10.159], [3.424, 1.437, 15.213], [8.168, 1.87, 6.988], [0.07, 1.356, 9.516], [9.794, 10.191, 6.865], [8.385, 10.044, 13.772], [3.582, 10.353, 11.668], [0.805, 3.966, 12.719], [0.265, 6.257, 5.744], [1.03, 7.616, 7.817], [5.348, 8.243, 6.37], [2.071, 10.156, 7.287], [5.714, 8.797, 8.941], [7.937, 3.423, 7.361], [10.129, 2.536, 10.513], [8.584, 0.428, 7.612], [2.674, 0.983, 10.795], [4.525, 3.41, 10.15], [6.702, 2.233, 11.52], [6.418, 3.913, 7.184], [10.377, 4.962, 6.651], [2.784, 7.264, 5.76], [4.776, 7.238, 10.827], [3.906, 1.425, 19.405], [9.707, 4.98, 10.787], [7.956, 8.736, 11.586], [0.256, 6.779, 8.982], [1.259, 2.468, 13.309], [7.316, 6.312, 11.219], [2.973, 2.084, 7.063], [9.434, 7.461, 9.727], [0.846, 8.879, 5.417], [4.913, 2.052, 15.279], [8.918, 4.305, 6.406], [7.395, 9.97, 12.49], [3.481, 0.373, 25.519], [10.101, 7.37, 24.055], [5.967, 2.121, 23.755], [8.366, 5.713, 21.446], [5.965, 5.62, 23.762], [2.07, 6.2, 12.793], [9.761, 3.829, 21.961], [7.17, 4.082, 21.612], [5.747, 2.525, 12.794], [7.71, 1.849, 15.253], [0.716, 9.119, 23.763], [8.758, 3.649, 19.705], [0.714, 5.621, 23.768], [0.593, 7.422, 20.245], [7.252, 7.44, 21.676], [2.188, 2.121, 25.147], [5.744, 0.322, 20.137], [8.73, 3.869, 25.524], [8.691, 2.126, 23.56], [9.669, 9.169, 19.841], [5.912, 8.377, 17.775], [3.444, 2.128, 23.563], [7.287, 0.429, 21.668], [10.101, 3.87, 24.052], [6.886, 3.977, 19.252], [2.13, 7.236, 21.663], [3.399, 2.391, 21.399], [8.166, 2.362, 21.448], [5.966, 9.12, 23.76], [3.031, 4.119, 16.994], [4.557, 3.932, 21.906], [3.442, 9.118, 23.566], [3.479, 3.87, 25.522], [8.688, 5.62, 23.567], [2.187, 5.619, 25.152], [9.312, 0.619, 15.093], [4.424, 0.453, 21.817], [8.361, 9.147, 21.459], [2.187, 9.119, 25.15], [3.279, 8.917, 21.508], [8.73, 0.373, 25.514], [8.728, 7.37, 25.525], [7.436, 9.119, 25.148], [9.838, 7.495, 21.93], [10.104, 0.371, 24.047], [6.289, 3.869, 25.573], [3.438, 5.62, 23.565], [7.438, 2.121, 25.144], [3.478, 7.37, 25.52], [4.854, 0.371, 24.049], [6.291, 0.372, 25.573], [1.038, 3.869, 25.579], [3.204, 5.486, 21.255], [7.436, 5.619, 25.15], [7.837, 3.378, 11.505], [4.594, 5.332, 17.204], [1.041, 0.371, 25.573], [1.038, 7.372, 25.583], [6.288, 7.371, 25.576], [10.004, 0.078, 21.959], [4.616, 7.236, 21.753], [6.493, 2.189, 20.096], [4.85, 3.87, 24.048], [8.69, 9.116, 23.565], [4.454, 9.115, 19.94], [0.731, 0.086, 18.379], [0.716, 2.122, 23.76], [4.851, 7.368, 24.049], [6.179, 1.054, 17.523], [5.832, 7.504, 20.074], [1.539, 1.519, 20.875], [1.978, 3.951, 21.795], [10.297, 9.356, 17.394], [4.21, 6.355, 15.421], [5.819, 4.236, 15.533], [0.444, 3.98, 20.085], [1.605, 9.376, 20.543], [9.774, 5.908, 20.01], [4.525, 6.164, 19.025], [6.502, 2.421, 16.484], [8.708, 8.053, 16.92], [0.371, 9.62, 15.74], [3.24, 3.756, 19.715], [7.678, 3.42, 17.407], [0.676, 5.7, 11.91], [6.993, 7.653, 16.64], [4.678, 3.943, 13.876], [9.836, 6.959, 12.304], [3.058, 2.665, 18.197], [8.906, 0.076, 17.035], [2.996, 1.343, 16.756], [6.725, 5.97, 17.037], [7.07, 5.913, 19.729], [5.846, 9.875, 12.971], [1.313, 2.609, 18.36], [6.271, 7.922, 14.947], [9.428, 1.43, 19.945], [1.74, 5.745, 19.788], [0.57, 7.884, 18.135], [0.304, 0.335, 20.273], [6.97, 9.217, 19.892], [7.45, 0.809, 11.589]]}, "structure_after_r2SCAN": {"cell_angstrom": [10.5, 10.5, 31.0], "elements": "Si Si O O Si O O Si O Si Si Si O O O O Si Si O O O O Si O O O O O Si O Si O O O O O Si O Si O Si O O O O O O O O O Si O Si Si Si Si O Si O O O O O Si Si O O O O O O Si O Hf O Hf O O O O O O O O O Hf O Hf Hf O O O O O O Hf Hf O Hf Hf O O O O O O Hf Hf O Hf Hf Hf O O Hf O Hf O O Hf O Hf O O Hf Hf O Hf O O O O O O Hf O O O O Hf O Hf O O W O O Ce O O O W O O O O W W Ce O W O O O O O O O O O O W O O", "tags": "011000010001101000101101010110100101011010111000000101110001111011010101222121111121211212211212111121122221112122212222222212112221112211221111111111111111111111111111111111", "positions_angstrom": [[4.136, 7.156, 6.616], [4.293, 9.886, 12.995], [2.726, 2.724, 14.154], [8.192, 3.64, 8.935], [0.783, 10.255, 6.268], [3.46, 0.611, 9.3], [5.888, 6.121, 8.835], [5.685, 6.117, 11.484], [10.328, 5.417, 8.213], [1.398, 2.364, 6.762], [1.23, 7.497, 6.187], [4.968, 7.351, 14.282], [5.428, 4.117, 17.507], [1.045, 3.868, 6.338], [3.247, 2.634, 10.742], [9.166, 0.664, 9.133], [3.33, 0.616, 7.693], [4.938, 7.411, 9.232], [5.414, 6.265, 13.108], [4.761, 0.127, 7.154], [0.093, 2.18, 14.115], [3.773, 0.247, 14.29], [5.347, 4.935, 7.813], [1.757, 1.421, 12.198], [4.253, 4.158, 8.722], [3.979, 8.375, 13.565], [7.31, 9.97, 7.369], [1.278, 6.42, 10.254], [8.584, 7.277, 11.092], [4.71, 5.647, 6.497], [8.94, 3.65, 10.385], [0.608, 2.029, 8.143], [0.932, 1.259, 5.633], [1.188, 0.44, 10.137], [3.703, 7.352, 8.175], [4.994, 4.636, 11.243], [5.804, 9.42, 7.438], [5.803, 2.452, 10.026], [3.536, 1.599, 15.077], [8.168, 1.87, 6.988], [0.063, 1.369, 9.514], [9.794, 10.191, 6.865], [8.455, 10.193, 13.483], [3.574, 10.344, 11.649], [1.073, 4.077, 12.522], [0.265, 6.257, 5.744], [1.03, 7.616, 7.817], [5.348, 8.243, 6.37], [2.071, 10.156, 7.287], [5.714, 8.797, 8.941], [7.937, 3.423, 7.361], [10.132, 2.566, 10.504], [8.584, 0.428, 7.612], [2.666, 0.969, 10.78], [4.503, 3.405, 10.133], [6.657, 2.181, 11.386], [6.418, 3.913, 7.184], [10.377, 4.962, 6.651], [2.784, 7.264, 5.76], [4.72, 7.235, 10.815], [3.968, 2.146, 19.044], [9.624, 5.021, 10.838], [7.912, 8.703, 11.425], [0.256, 6.779, 8.982], [1.338, 2.577, 13.173], [7.264, 6.282, 11.199], [2.973, 2.084, 7.063], [9.419, 7.441, 9.677], [0.846, 8.879, 5.417], [4.952, 2.335, 15.332], [8.918, 4.305, 6.406], [7.413, 9.975, 12.27], [3.653, 1.324, 25.087], [10.273, 8.322, 23.623], [6.139, 3.072, 23.323], [8.631, 6.621, 21.016], [6.136, 6.571, 23.33], [1.808, 6.551, 12.919], [9.94, 4.769, 21.525], [7.332, 5.078, 21.132], [5.637, 2.341, 12.64], [7.73, 2.045, 15.067], [0.887, 10.07, 23.331], [8.945, 4.598, 19.284], [0.885, 6.573, 23.336], [0.872, 8.335, 19.888], [7.469, 8.339, 21.33], [2.36, 3.073, 24.715], [6.007, 1.213, 19.624], [8.901, 4.821, 25.092], [8.862, 3.077, 23.128], [9.867, 9.957, 19.379], [6.075, 8.819, 17.519], [3.615, 3.079, 23.131], [7.516, 1.355, 21.206], [10.272, 4.822, 23.62], [7.105, 4.93, 18.808], [2.365, 8.215, 21.272], [3.605, 3.31, 20.947], [8.312, 3.312, 21.018], [6.137, 10.071, 23.328], [3.125, 4.355, 16.42], [4.734, 4.843, 21.442], [3.613, 10.07, 23.134], [3.651, 4.821, 25.09], [8.859, 6.571, 23.135], [2.359, 6.571, 24.72], [9.301, 0.839, 14.779], [4.6, 1.379, 21.396], [8.571, 10.053, 21.035], [2.358, 10.07, 24.718], [3.51, 9.928, 21.068], [8.901, 1.324, 25.082], [8.9, 8.322, 25.093], [7.608, 10.07, 24.716], [10.042, 8.427, 21.509], [10.276, 1.322, 23.615], [6.46, 4.82, 25.141], [3.61, 6.571, 23.133], [7.61, 3.073, 24.712], [3.65, 8.321, 25.088], [5.025, 1.322, 23.617], [6.462, 1.324, 25.141], [1.21, 4.82, 25.147], [3.477, 6.486, 20.89], [7.608, 6.57, 24.718], [7.802, 3.315, 11.497], [4.342, 5.74, 17.421], [1.212, 1.323, 25.141], [1.21, 8.324, 25.151], [6.46, 8.322, 25.144], [10.234, 0.922, 21.481], [4.827, 8.246, 21.425], [6.616, 3.173, 19.744], [5.022, 4.821, 23.616], [8.862, 10.068, 23.133], [4.72, 9.981, 19.524], [0.734, 0.811, 17.912], [0.888, 3.074, 23.328], [5.022, 8.32, 23.617], [6.339, 1.603, 17.552], [6.111, 8.387, 19.78], [1.682, 2.444, 20.496], [2.225, 4.874, 21.262], [10.331, 9.901, 17.187], [4.339, 6.584, 15.54], [6.361, 4.317, 14.927], [0.712, 4.918, 19.66], [1.829, 10.328, 20.059], [10.113, 6.782, 19.655], [4.801, 6.754, 19.154], [6.701, 2.868, 16.312], [8.794, 8.213, 16.679], [0.42, 10.129, 15.513], [3.348, 4.53, 18.973], [7.922, 3.843, 17.126], [0.648, 5.819, 11.906], [7.079, 7.822, 16.527], [4.831, 3.971, 13.727], [9.734, 6.996, 12.285], [2.98, 3.076, 17.731], [8.758, 0.262, 16.702], [2.878, 1.566, 16.548], [6.558, 6.178, 17.013], [7.476, 6.93, 19.24], [5.906, 9.828, 12.826], [1.257, 3.199, 18.05], [6.43, 7.983, 14.801], [9.556, 2.302, 19.52], [2.088, 6.698, 19.336], [0.78, 8.486, 17.769], [0.486, 1.268, 19.81], [7.218, 10.088, 19.485], [7.378, 0.755, 11.299]]}, "run_times": ["melt and quench of 2 cells with the learned potential PET-MAD, 64 runs (174 atoms): 2,205 to 5,605 s each on 4 vCPUs (AMD EPYC, Intel Xeon).", "r²SCAN relaxation, 128 runs (174 atoms): 479 to 16,549 s each on 16 vCPUs (AMD EPYC, Intel Xeon).", "HSE06 single point, 4 runs (174 atoms): 662 to 1,140 s each on 16 vCPUs (AMD EPYC, Intel Xeon)."]}